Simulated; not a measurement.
{"material": "amorphous Si₀.₅Zr₀.₅O₁.₄₅N₀.₃₆ on InAs", "family": "amorphous insulators on silicon, germanium and other cubic channels", "design": {"channel": "InAs", "host": "Zr", "guest": "Si", "share": 0.5, "nitrogen": 0.2}, "what": "one periodic stack of amorphous Si₀.₅Zr₀.₅O₁.₄₅N₀.₃₆ and InAs(001), with two interfaces", "formula": "In48Zr30As40N24O96Si30", "method": "A stack is periodic, with two abrupt interfaces on InAs(001), and has no native oxide, interlayer, hydrogen or fixed charge. Both of the channel's faces end in In. The insulator has just enough extra anions to take the electrons of the faces' cut bonds. The insulator was melted and quenched between the faces by the learned potential PET-MAD, with every mass set to 25 u, under restraints that keep the channel whole, its back bonds free of anions, the anions apart and the film unpolarised. Then r²SCAN relaxed it for up to about eight steps at one k-point, with the channel's inner planes held, and lined up the two sides by the potentials at their atoms. The insulator's edges are medians over 6 cells of the glass alone, which PET-MAD quenched and r²SCAN relaxed. They are from PBE0 with 1/ε∞ of exact exchange, in one snapshot of PET-MAD's zero-point and 300 K vibrations. The channel's edges are HSE06's at r²SCAN's lattice, with the valence edge raised as spin–orbit coupling raises r²SCAN's. The code is our DFT code, but for the channel's lattice and spin–orbit shift and the glass's ε∞, which are VASP's.", "check_against_measurements": {"summary": "This method failed its check, against internal photoemission from one group on 12 channels and photoemission from seven groups on silicon. Between channels, a change in the insulator's conduction edge over the channel's valence edge was 0.68 eV off (root mean square), where 0.5 was allowed and predicting no change gives 0.70. A change of insulator was 0.69 eV off for electrons, against 0.64, and 0.87 for holes, against 0.92. Without silica, both were about twice as far off as predicting no change. Against internal photoemission, the conduction edges of insulators other than silica lay 0.5 eV too low on silicon, on average, and 0.5 eV too high on germanium. Barriers for holes were 0.7 eV too high on average, and Al₂O₃'s and HfO₂'s on silicon 0.9 to 2.3 eV too high. Nine of the alloy channels weren't compared, SiGe among them. The channel's gap, which the barrier for electrons subtracts, is unchecked, as are the density, the permittivity and the bonds.", "properties": {}}, "caveats": ["The potential feels no long-range field, and it sets where the ions near the interface end up, and so the interface's dipole. Melting eight pairs again in r²SCAN moved their mean barriers by up to 0.7 eV, and the standard errors leave that out.", "A stack has a gap if r²SCAN gives it over 0.3 eV at its one k-point. The others are averaged in, and the mean is unsound if they are the majority.", "By our own rule, a cell is partly crystallised if its cations' strongest Bragg peak is over half a perfect crystal's. Glassy ones have 0.15 to 0.4 of it, and some lie between.", "The hybrid's gaps of these glasses can miss those of real films by about 2 eV either way. Silica's is 9.9 eV against a measured 8.9 (Afanas'ev and Stesmans, 2000)."], "this_stack": {"electron_barrier_ev": 3.583, "hole_barrier_ev": 1.933, "r2scan_gap_at_one_k_point_ev": 0.764}, "mean_of_all_stacks": {"electron_barrier_ev": 3.682, "hole_barrier_ev": 1.838, "percent_with_a_gap": 80.0}, "partly_crystallised": false, "strongest_bragg_peak_of_the_cations": 0.143, "mean_atom_of_the_channel_faces": {"bonds_to_insulator_anions": 2.062, "bonds_to_insulator_cations": 0.188, "bonds_along_the_face": 0.0, "share_with_under_four_bonds": 0.125}, "largest_force_left_ev_angstrom": 0.112, "quench_ps": 13.8, "structure_from_learned_potential": {"lattice_angstrom": [[12.219, 0.0, 0.0], [0.0, 12.219, 0.0], [0.0, 0.0, 33.929]], "sites_fractional": [["In", 0.9973, 0.0167, 0.4487], ["In", 0.2492, 0.2094, 0.4601], ["In", 0.9861, 0.475, 0.4494], ["In", 0.2611, 0.7711, 0.4614], ["In", 0.4883, 0.9891, 0.4456], ["In", 0.683, 0.2207, 0.4655], ["In", 0.4919, 0.5139, 0.4465], ["In", 0.7516, 0.7431, 0.4329], ["As", 0.125, 0.3531, 0.4083], ["As", 0.3667, 0.1202, 0.4037], ["As", 0.1211, 0.8714, 0.4105], ["As", 0.3559, 0.634, 0.406], ["As", 0.612, 0.3642, 0.4098], ["As", 0.851, 0.1367, 0.4128], ["As", 0.6222, 0.8804, 0.3994], ["As", 0.8874, 0.6119, 0.4002], ["In", 0.9921, 0.2467, 0.3617], ["In", 0.2422, 0.9933, 0.3603], ["In", 0.006, 0.7514, 0.3595], ["In", 0.2399, 0.4922, 0.3621], ["In", 0.4956, 0.2475, 0.3601], ["In", 0.755, 0.0073, 0.3598], ["In", 0.4925, 0.7441, 0.3597], ["In", 0.7419, 0.4893, 0.3611], ["As", 0.125, 0.125, 0.3151], ["As", 0.375, 0.375, 0.3151], ["As", 0.125, 0.625, 0.3151], ["As", 0.375, 0.875, 0.3151], ["As", 0.625, 0.125, 0.3151], ["As", 0.875, 0.375, 0.3151], ["As", 0.625, 0.625, 0.3151], ["As", 0.875, 0.875, 0.3151], ["In", 0.0, 0.0, 0.2701], ["In", 0.25, 0.25, 0.2701], ["In", 0.0, 0.5, 0.2701], ["In", 0.25, 0.75, 0.2701], ["In", 0.5, 0.0, 0.2701], ["In", 0.75, 0.25, 0.2701], ["In", 0.5, 0.5, 0.2701], ["In", 0.75, 0.75, 0.2701], ["As", 0.125, 0.375, 0.2251], ["As", 0.375, 0.125, 0.2251], ["As", 0.125, 0.875, 0.2251], ["As", 0.375, 0.625, 0.2251], ["As", 0.625, 0.375, 0.2251], ["As", 0.875, 0.125, 0.2251], ["As", 0.625, 0.875, 0.2251], ["As", 0.875, 0.625, 0.2251], ["In", 0.0, 0.25, 0.1801], ["In", 0.25, 0.0, 0.1801], ["In", 0.0, 0.75, 0.1801], ["In", 0.25, 0.5, 0.1801], ["In", 0.5, 0.25, 0.1801], ["In", 0.75, 0.0, 0.1801], ["In", 0.5, 0.75, 0.1801], ["In", 0.75, 0.5, 0.1801], ["As", 0.125, 0.125, 0.135], ["As", 0.375, 0.375, 0.135], ["As", 0.125, 0.625, 0.135], ["As", 0.375, 0.875, 0.135], ["As", 0.625, 0.125, 0.135], ["As", 0.875, 0.375, 0.135], ["As", 0.625, 0.625, 0.135], ["As", 0.875, 0.875, 0.135], ["In", 0.9873, 0.0115, 0.0923], ["In", 0.2343, 0.2688, 0.0913], ["In", 0.9978, 0.5061, 0.0916], ["In", 0.2503, 0.7543, 0.0878], ["In", 0.4975, 0.0007, 0.0944], ["In", 0.7466, 0.2535, 0.0913], ["In", 0.4966, 0.5038, 0.0891], ["In", 0.7453, 0.758, 0.0901], ["As", 0.1145, 0.3908, 0.043], ["As", 0.3658, 0.1288, 0.0584], ["As", 0.119, 0.8951, 0.0486], ["As", 0.3839, 0.6285, 0.0371], ["As", 0.6283, 0.38, 0.0425], ["As", 0.8829, 0.1491, 0.0461], ["As", 0.631, 0.9032, 0.0475], ["As", 0.8722, 0.6249, 0.0452], ["In", 0.0075, 0.2558, 0.9878], ["In", 0.2275, 0.0468, 0.0068], ["In", 0.9994, 0.7617, 0.0066], ["In", 0.2428, 0.5018, 0.9944], ["In", 0.4812, 0.248, 0.013], ["In", 0.7429, 0.0524, 0.0003], ["In", 0.552, 0.7451, 0.0053], ["In", 0.7898, 0.4692, 0.9985], ["O", 0.0325, 0.611, 0.8583], ["O", 0.8355, 0.5418, 0.6674], ["Zr", 0.9544, 0.7892, 0.5863], ["O", 0.4193, 0.6132, 0.6642], ["Si", 0.3203, 0.1569, 0.8164], ["N", 0.8523, 0.01, 0.8965], ["Zr", 0.7873, 0.726, 0.6953], ["N", 0.3625, 0.69, 0.5594], ["Zr", 0.199, 0.7162, 0.5606], ["N", 0.3133, 0.6364, 0.8661], ["O", 0.0844, 0.6712, 0.783], ["O", 0.553, 0.1131, 0.4832], ["O", 0.4726, 0.4812, 0.9302], ["Zr", 0.0876, 0.1901, 0.6163], ["O", 0.2457, 0.0778, 0.6992], ["O", 0.5451, 0.9107, 0.6215], ["O", 0.1262, 0.0987, 0.4755], ["N", 0.6953, 0.1197, 0.9426], ["Zr", 0.9208, 0.6899, 0.7861], ["O", 0.1667, 0.5281, 0.5691], ["O", 0.2691, 0.3408, 0.495], ["O", 0.5243, 0.4105, 0.5801], ["Si", 0.2886, 0.5836, 0.658], ["O", 0.1251, 0.094, 0.5731], ["Si", 0.7649, 0.7859, 0.9517], ["N", 0.7575, 0.7455, 0.4961], ["O", 0.2909, 0.778, 0.7085], ["Si", 0.6634, 0.212, 0.9021], ["O", 0.1175, 0.7927, 0.9626], ["O", 0.4282, 0.9729, 0.5574], ["O", 0.5138, 0.9138, 0.9293], ["Si", 0.7413, 0.8627, 0.5203], ["O", 0.3267, 0.9892, 0.9032], ["Zr", 0.4252, 0.6064, 0.821], ["N", 0.6821, 0.2989, 0.6319], ["Si", 0.3061, 0.1654, 0.7269], ["Si", 0.5428, 0.6104, 0.6461], ["O", 0.0943, 0.3509, 0.5948], ["Zr", 0.7931, 0.169, 0.6632], ["O", 0.5329, 0.0029, 0.7699], ["Si", 0.7637, 0.4317, 0.5241], ["O", 0.4514, 0.1536, 0.8258], ["Si", 0.3834, 0.9197, 0.9383], ["O", 0.6437, 0.4701, 0.7265], ["O", 0.5413, 0.713, 0.8325], ["O", 0.2444, 0.2151, 0.6339], ["Zr", 0.2124, 0.6691, 0.7415], ["Si", 0.0178, 0.8063, 0.6816], ["O", 0.548, 0.6968, 0.5175], ["O", 0.2992, 0.6818, 0.7912], ["O", 0.7022, 0.6972, 0.9802], ["O", 0.0565, 0.099, 0.6649], ["N", 0.7175, 0.7839, 0.9051], ["Zr", 0.6785, 0.6846, 0.8607], ["O", 0.9404, 0.4775, 0.8094], ["O", 0.6914, 0.8115, 0.7328], ["Zr", 0.244, 0.4866, 0.513], ["Zr", 0.5089, 0.322, 0.83], ["O", 0.7489, 0.0331, 0.6374], ["N", 0.8029, 0.251, 0.9001], ["Si", 0.2989, 0.4255, 0.731], ["O", 0.2042, 0.4338, 0.8566], ["O", 0.9272, 0.1255, 0.9579], ["Zr", 0.7608, 0.2097, 0.7559], ["O", 0.4522, 0.2957, 0.6423], ["O", 0.204, 0.6475, 0.4997], ["N", 0.7184, 0.3005, 0.5172], ["O", 0.6339, 0.6173, 0.4523], ["O", 0.5007, 0.6332, 0.7519], ["O", 0.4311, 0.4316, 0.7294], ["O", 0.774, 0.0631, 0.7914], ["N", 0.624, 0.6866, 0.6759], ["O", 0.4248, 0.4528, 0.8538], ["Si", 0.151, 0.4608, 0.6118], ["Zr", 0.8545, 0.9504, 0.84], ["N", 0.0766, 0.0009, 0.7404], ["N", 0.8394, 0.4091, 0.5675], ["O", 0.3934, 0.2399, 0.9639], ["Si", 0.555, 0.3589, 0.6221], ["N", 0.9831, 0.6535, 0.5596], ["O", 0.9165, 0.8599, 0.7076], ["O", 0.248, 0.1917, 0.9098], ["O", 0.1715, 0.857, 0.8168], ["N", 0.2281, 0.09, 0.8425], ["O", 0.7307, 0.9117, 0.9642], ["N", 0.2237, 0.6928, 0.6372], ["Si", 0.9248, 0.5393, 0.8518], ["O", 0.5558, 0.6398, 0.6012], ["O", 0.1136, 0.0088, 0.9064], ["O", 0.4239, 0.0863, 0.6396], ["O", 0.1519, 0.7761, 0.8941], ["Zr", 0.7225, 0.4278, 0.6769], ["O", 0.0785, 0.4618, 0.501], ["Si", 0.8379, 0.1266, 0.9236], ["O", 0.8627, 0.1209, 0.5508], ["O", 0.534, 0.4634, 0.7946], ["Zr", 0.6153, 0.065, 0.814], ["Si", 0.6605, 0.6456, 0.4988], ["O", 0.828, 0.6295, 0.8365], ["O", 0.098, 0.3319, 0.798], ["O", 0.6225, 0.1096, 0.8742], ["N", 0.8993, 0.3791, 0.9637], ["O", 0.9342, 0.755, 0.6477], ["N", 0.867, 0.6373, 0.7351], ["Si", 0.2128, 0.3824, 0.8137], ["O", 0.6429, 0.127, 0.7189], ["Zr", 0.7757, 0.2522, 0.5737], ["O", 0.3385, 0.8892, 0.6437], ["O", 0.62, 0.888, 0.5382], ["N", 0.1275, 0.8877, 0.6722], ["O", 0.7878, 0.3033, 0.7055], ["Si", 0.3726, 0.2013, 0.6231], ["N", 0.8253, 0.8964, 0.562], ["O", 0.9012, 0.7905, 0.9545], ["O", 0.5741, 0.4753, 0.6501], ["Si", 0.2466, 0.8101, 0.6626], ["Zr", 0.1736, 0.7019, 0.8386], ["Zr", 0.6631, 0.98, 0.5913], ["Zr", 0.5036, 0.5589, 0.5525], ["Si", 0.9827, 0.3797, 0.7796], ["O", 0.2483, 0.3878, 0.946], ["O", 0.2686, 0.2947, 0.7243], ["N", 0.4998, 0.9431, 0.697], ["Si", 0.8792, 0.0029, 0.5319], ["O", 0.3583, 0.9697, 0.9809], ["Si", 0.5869, 0.4471, 0.9098], ["Zr", 0.9137, 0.9835, 0.7504], ["O", 0.9575, 0.8361, 0.8626], ["O", 0.6228, 0.1229, 0.5697], ["O", 0.3333, 0.7938, 0.9392], ["N", 0.1728, 0.1982, 0.9848], ["N", 0.5817, 0.319, 0.8873], ["Si", 0.4501, 0.9596, 0.6501], ["O", 0.0054, 0.4358, 0.7368], ["O", 0.1009, 0.846, 0.5811], ["Si", 0.5321, 0.5022, 0.748], ["Zr", 0.4395, 0.8212, 0.5339], ["O", 0.4359, 0.1525, 0.7241], ["Si", 0.2139, 0.7376, 0.9348], ["O", 0.3151, 0.2921, 0.8155], ["O", 0.873, 0.8447, 0.7877], ["O", 0.0663, 0.6967, 0.7045], ["O", 0.9794, 0.026, 0.8098], ["O", 0.4147, 0.8547, 0.4749], ["O", 0.2596, 0.4604, 0.7772], ["Zr", 0.3176, 0.4956, 0.8975], ["Zr", 0.6617, 0.9577, 0.9074], ["O", 0.3142, 0.0991, 0.5076], ["Zr", 0.1383, 0.0014, 0.7985], ["O", 0.8906, 0.2868, 0.7793], ["O", 0.8562, 0.107, 0.718], ["Zr", 0.9792, 0.4938, 0.5482], ["O", 0.2282, 0.6062, 0.9438], ["O", 0.7903, 0.9716, 0.4956], ["Zr", 0.5441, 0.7773, 0.717], ["Si", 0.5307, 0.0553, 0.7248], ["O", 0.6365, 0.2356, 0.7992], ["Si", 0.2259, 0.0698, 0.8916], ["O", 0.8674, 0.4791, 0.4964], ["O", 0.6817, 0.9289, 0.8443], ["O", 0.7048, 0.4316, 0.9371], ["O", 0.9986, 0.9746, 0.5132], ["Zr", 0.4636, 0.1154, 0.5374], ["Si", 0.1252, 0.0193, 0.6937], ["Si", 0.8289, 0.3785, 0.9206], ["O", 0.8773, 0.4643, 0.887], ["O", 0.2726, 0.4714, 0.631], ["O", 0.0622, 0.5074, 0.6435], ["O", 0.6292, 0.5452, 0.881], ["N", 0.2445, 0.5342, 0.7053], ["Si", 0.2647, 0.2527, 0.9523], ["O", 0.239, 0.8576, 0.5216], ["O", 0.2756, 0.1187, 0.7722], ["Zr", 0.1759, 0.0152, 0.5258], ["N", 0.6652, 0.5307, 0.5259], ["Zr", 0.985, 0.5453, 0.6939], ["Zr", 0.0142, 0.8807, 0.9126], ["O", 0.412, 0.5095, 0.5026], ["O", 0.9022, 0.2168, 0.6237], ["O", 0.391, 0.2101, 0.5762]]}, "structure_after_r2scan": {"lattice_angstrom": [[12.219, 0.0, 0.0], [0.0, 12.219, 0.0], [0.0, 0.0, 33.929]], "sites_fractional": [["In", 0.9998, 0.0123, 0.4478], ["In", 0.2526, 0.2042, 0.4567], ["In", 0.9872, 0.4676, 0.4486], ["In", 0.2649, 0.7683, 0.4636], ["In", 0.4883, 0.9851, 0.4435], ["In", 0.691, 0.2136, 0.4613], ["In", 0.4939, 0.5099, 0.4462], ["In", 0.7552, 0.7388, 0.4295], ["As", 0.127, 0.3511, 0.4069], ["As", 0.3687, 0.1156, 0.4009], ["As", 0.1234, 0.8667, 0.4109], ["As", 0.3561, 0.6315, 0.4064], ["As", 0.6136, 0.3618, 0.4085], ["As", 0.8564, 0.1336, 0.411], ["As", 0.6244, 0.8774, 0.3983], ["As", 0.8921, 0.6067, 0.3987], ["In", 0.993, 0.2463, 0.3611], ["In", 0.2394, 0.9899, 0.3602], ["In", 0.0063, 0.7512, 0.3595], ["In", 0.2404, 0.4922, 0.3623], ["In", 0.4959, 0.2467, 0.3596], ["In", 0.7554, 0.0065, 0.3595], ["In", 0.4913, 0.742, 0.3602], ["In", 0.7407, 0.4885, 0.3615], ["As", 0.125, 0.125, 0.3151], ["As", 0.375, 0.375, 0.3151], ["As", 0.125, 0.625, 0.3151], ["As", 0.375, 0.875, 0.3151], ["As", 0.625, 0.125, 0.3151], ["As", 0.875, 0.375, 0.3151], ["As", 0.625, 0.625, 0.3151], ["As", 0.875, 0.875, 0.3151], ["In", 0.0, 0.0, 0.2701], ["In", 0.25, 0.25, 0.2701], ["In", 0.0, 0.5, 0.2701], ["In", 0.25, 0.75, 0.2701], ["In", 0.5, 0.0, 0.2701], ["In", 0.75, 0.25, 0.2701], ["In", 0.5, 0.5, 0.2701], ["In", 0.75, 0.75, 0.2701], ["As", 0.125, 0.375, 0.2251], ["As", 0.375, 0.125, 0.2251], ["As", 0.125, 0.875, 0.2251], ["As", 0.375, 0.625, 0.2251], ["As", 0.625, 0.375, 0.2251], ["As", 0.875, 0.125, 0.2251], ["As", 0.625, 0.875, 0.2251], ["As", 0.875, 0.625, 0.2251], ["In", 0.0, 0.25, 0.1801], ["In", 0.25, 0.0, 0.1801], ["In", 0.0, 0.75, 0.1801], ["In", 0.25, 0.5, 0.1801], ["In", 0.5, 0.25, 0.1801], ["In", 0.75, 0.0, 0.1801], ["In", 0.5, 0.75, 0.1801], ["In", 0.75, 0.5, 0.1801], ["As", 0.125, 0.125, 0.135], ["As", 0.375, 0.375, 0.135], ["As", 0.125, 0.625, 0.135], ["As", 0.375, 0.875, 0.135], ["As", 0.625, 0.125, 0.135], ["As", 0.875, 0.375, 0.135], ["As", 0.625, 0.625, 0.135], ["As", 0.875, 0.875, 0.135], ["In", 0.9919, 0.007, 0.0912], ["In", 0.2366, 0.2667, 0.0909], ["In", 0.0005, 0.5032, 0.0903], ["In", 0.2524, 0.7516, 0.0868], ["In", 0.5012, 0.9973, 0.093], ["In", 0.7463, 0.253, 0.0904], ["In", 0.4972, 0.5028, 0.0878], ["In", 0.7477, 0.7551, 0.0892], ["As", 0.1151, 0.3839, 0.0414], ["As", 0.3674, 0.1274, 0.0572], ["As", 0.1234, 0.8924, 0.0458], ["As", 0.383, 0.6253, 0.0351], ["As", 0.6273, 0.3763, 0.0398], ["As", 0.8848, 0.1466, 0.046], ["As", 0.6361, 0.9009, 0.0453], ["As", 0.8738, 0.6211, 0.0434], ["In", 0.0093, 0.2477, 0.9862], ["In", 0.235, 0.0436, 0.0044], ["In", 0.0023, 0.7572, 0.0046], ["In", 0.2409, 0.4959, 0.9913], ["In", 0.4774, 0.2463, 0.0093], ["In", 0.7522, 0.0476, 0.997], ["In", 0.5514, 0.7436, 0.0034], ["In", 0.7912, 0.4644, 0.9963], ["O", 0.0363, 0.6022, 0.8525], ["O", 0.8431, 0.528, 0.6674], ["Zr", 0.9556, 0.7651, 0.5863], ["O", 0.4298, 0.6, 0.6585], ["Si", 0.3273, 0.1454, 0.8135], ["N", 0.861, 0.0001, 0.8939], ["Zr", 0.7962, 0.709, 0.6943], ["N", 0.3842, 0.6908, 0.5588], ["Zr", 0.2209, 0.7061, 0.5633], ["N", 0.3281, 0.6283, 0.8643], ["O", 0.0977, 0.6528, 0.78], ["O", 0.5559, 0.1129, 0.4774], ["O", 0.4803, 0.4712, 0.9272], ["Zr", 0.0892, 0.1799, 0.6143], ["O", 0.2539, 0.0628, 0.6961], ["O", 0.5432, 0.8934, 0.6174], ["O", 0.1306, 0.0956, 0.4727], ["N", 0.7011, 0.1096, 0.939], ["Zr", 0.9347, 0.6782, 0.7859], ["O", 0.1746, 0.5239, 0.5679], ["O", 0.2767, 0.3348, 0.4914], ["O", 0.5316, 0.3994, 0.5774], ["Si", 0.2998, 0.5689, 0.6546], ["O", 0.13, 0.0864, 0.5706], ["Si", 0.7672, 0.7786, 0.9498], ["N", 0.7687, 0.7298, 0.4918], ["O", 0.3017, 0.761, 0.7055], ["Si", 0.672, 0.2027, 0.8991], ["O", 0.119, 0.7827, 0.9592], ["O", 0.4688, 0.9766, 0.5523], ["O", 0.517, 0.9069, 0.926], ["Si", 0.7597, 0.8451, 0.5177], ["O", 0.3299, 0.9889, 0.9036], ["Zr", 0.4389, 0.5942, 0.8188], ["N", 0.687, 0.2848, 0.6291], ["Si", 0.3141, 0.1511, 0.7237], ["Si", 0.5555, 0.5965, 0.6432], ["O", 0.0966, 0.345, 0.5908], ["Zr", 0.7932, 0.1509, 0.6598], ["O", 0.5431, 0.9916, 0.7657], ["Si", 0.7658, 0.4162, 0.5214], ["O", 0.4587, 0.1417, 0.8223], ["Si", 0.3879, 0.9153, 0.9372], ["O", 0.6543, 0.4576, 0.7243], ["O", 0.555, 0.703, 0.8275], ["O", 0.2473, 0.2062, 0.6316], ["Zr", 0.2261, 0.6513, 0.7396], ["Si", 0.0266, 0.7895, 0.6808], ["O", 0.5557, 0.6858, 0.5125], ["O", 0.3121, 0.6666, 0.7894], ["O", 0.7021, 0.6917, 0.9781], ["O", 0.065, 0.0822, 0.6613], ["N", 0.7222, 0.7771, 0.9028], ["Zr", 0.6875, 0.6761, 0.858], ["O", 0.9447, 0.4558, 0.8083], ["O", 0.6984, 0.7968, 0.7307], ["Zr", 0.246, 0.4782, 0.5119], ["Zr", 0.517, 0.3096, 0.8272], ["O", 0.7401, 0.0315, 0.6269], ["N", 0.8116, 0.2422, 0.8982], ["Si", 0.31, 0.4101, 0.7272], ["O", 0.2124, 0.4331, 0.8516], ["O", 0.9269, 0.1136, 0.9578], ["Zr", 0.7683, 0.1953, 0.7524], ["O", 0.4566, 0.2843, 0.639], ["O", 0.2149, 0.6427, 0.5015], ["N", 0.7202, 0.287, 0.5137], ["O", 0.6387, 0.6102, 0.4475], ["O", 0.5072, 0.6172, 0.7483], ["O", 0.4425, 0.4137, 0.7262], ["O", 0.7805, 0.0485, 0.7877], ["N", 0.6329, 0.6725, 0.6742], ["O", 0.4323, 0.4382, 0.8511], ["Si", 0.157, 0.4516, 0.6096], ["Zr", 0.8604, 0.9389, 0.8372], ["N", 0.0843, 0.9893, 0.7378], ["N", 0.8374, 0.3915, 0.5649], ["O", 0.393, 0.23, 0.9592], ["Si", 0.5615, 0.346, 0.6196], ["N", 0.961, 0.6266, 0.5603], ["O", 0.9257, 0.8465, 0.7057], ["O", 0.2427, 0.1885, 0.9056], ["O", 0.1765, 0.8409, 0.8122], ["N", 0.2364, 0.0764, 0.8395], ["O", 0.7344, 0.9051, 0.9618], ["N", 0.2355, 0.6794, 0.6339], ["Si", 0.9307, 0.5254, 0.8491], ["O", 0.5764, 0.6245, 0.5984], ["O", 0.116, 0.0, 0.9029], ["O", 0.4291, 0.0741, 0.6343], ["O", 0.1582, 0.7661, 0.8905], ["Zr", 0.7308, 0.4122, 0.6743], ["O", 0.0838, 0.4589, 0.499], ["Si", 0.8448, 0.1161, 0.9211], ["O", 0.87, 0.1071, 0.547], ["O", 0.5429, 0.4498, 0.7918], ["Zr", 0.6218, 0.0517, 0.8108], ["Si", 0.6687, 0.6334, 0.4944], ["O", 0.8334, 0.6145, 0.8335], ["O", 0.1073, 0.3172, 0.7956], ["O", 0.6331, 0.1014, 0.8705], ["N", 0.9028, 0.3721, 0.9627], ["O", 0.9418, 0.7329, 0.6483], ["N", 0.8821, 0.6264, 0.7342], ["Si", 0.221, 0.3725, 0.8103], ["O", 0.651, 0.1134, 0.7131], ["Zr", 0.7766, 0.2335, 0.5708], ["O", 0.3386, 0.8804, 0.6406], ["O", 0.6362, 0.8708, 0.5339], ["N", 0.1343, 0.8718, 0.6702], ["O", 0.795, 0.2868, 0.7021], ["Si", 0.3749, 0.1912, 0.6201], ["N", 0.8401, 0.879, 0.5588], ["O", 0.9035, 0.7824, 0.9526], ["O", 0.5828, 0.4611, 0.6479], ["Si", 0.2535, 0.7958, 0.6607], ["Zr", 0.1847, 0.6882, 0.8358], ["Zr", 0.6438, 0.9755, 0.5834], ["Zr", 0.5151, 0.5497, 0.5503], ["Si", 0.9906, 0.3625, 0.7777], ["O", 0.2498, 0.3821, 0.9429], ["O", 0.277, 0.2804, 0.7205], ["N", 0.5059, 0.9304, 0.6931], ["Si", 0.8909, 0.9873, 0.5304], ["O", 0.3683, 0.9635, 0.9805], ["Si", 0.5943, 0.4379, 0.9065], ["Zr", 0.9206, 0.9701, 0.7478], ["O", 0.9604, 0.8237, 0.8605], ["O", 0.6253, 0.1275, 0.5632], ["O", 0.3352, 0.7906, 0.9373], ["N", 0.1739, 0.1914, 0.9814], ["N", 0.5913, 0.31, 0.884], ["Si", 0.4524, 0.9472, 0.647], ["O", 0.0136, 0.4199, 0.7351], ["O", 0.1035, 0.8177, 0.5793], ["Si", 0.5411, 0.4872, 0.7452], ["Zr", 0.4586, 0.8163, 0.5308], ["O", 0.4439, 0.1394, 0.7198], ["Si", 0.218, 0.7307, 0.9318], ["O", 0.3211, 0.2804, 0.8131], ["O", 0.8815, 0.8316, 0.7856], ["O", 0.0804, 0.6809, 0.7027], ["O", 0.9869, 0.0124, 0.8069], ["O", 0.4216, 0.848, 0.4725], ["O", 0.2678, 0.4468, 0.7728], ["Zr", 0.3268, 0.4871, 0.8948], ["Zr", 0.6657, 0.9491, 0.9051], ["O", 0.3226, 0.0887, 0.5037], ["Zr", 0.1451, 0.9884, 0.7958], ["O", 0.9009, 0.2669, 0.7755], ["O", 0.8608, 0.0885, 0.7138], ["Zr", 0.9799, 0.472, 0.5483], ["O", 0.2344, 0.5994, 0.9403], ["O", 0.8065, 0.9543, 0.4923], ["Zr", 0.552, 0.7642, 0.7146], ["Si", 0.5389, 0.0426, 0.7205], ["O", 0.6437, 0.2214, 0.795], ["Si", 0.2278, 0.0634, 0.8891], ["O", 0.8723, 0.4584, 0.4941], ["O", 0.6882, 0.9178, 0.8418], ["O", 0.711, 0.4245, 0.934], ["O", 0.0112, 0.9654, 0.5105], ["Zr", 0.4705, 0.1245, 0.532], ["Si", 0.1333, 0.0045, 0.6909], ["Si", 0.8356, 0.3695, 0.9189], ["O", 0.886, 0.4559, 0.886], ["O", 0.2807, 0.4581, 0.6272], ["O", 0.0712, 0.4956, 0.6424], ["O", 0.6326, 0.5362, 0.8769], ["N", 0.2589, 0.5197, 0.7016], ["Si", 0.2637, 0.2466, 0.9486], ["O", 0.2535, 0.8565, 0.5228], ["O", 0.2845, 0.1066, 0.7692], ["Zr", 0.1827, 0.0103, 0.5232], ["N", 0.669, 0.5169, 0.5204], ["Zr", 0.9929, 0.5319, 0.6933], ["Zr", 0.0167, 0.8716, 0.91], ["O", 0.4149, 0.503, 0.5019], ["O", 0.9068, 0.2012, 0.6214], ["O", 0.3884, 0.2034, 0.573]]}, "definitions": "The barrier for holes is the channel's valence edge less the insulator's, and that for electrons is the insulator's conduction edge less the channel's. By our own rule, the glass's valence edge passes over one filled level for every 20 anions, which in oxides usually puts it 0.2 to 0.7 eV under the highest, and with nitrogen can put it further. Its conduction edge passes over up to as many empty levels that are spread over fewer than ten atoms.", "run_times": ["r²SCAN and HSE06 on the channel's crystal in our DFT code (8 atoms): 52 s on 16 vCPUs (AMD EPYC).", "melt, quench and vibrations of the glass with PET-MAD, 6 runs (107 atoms): 1,983 to 2,077 s each on 4 vCPUs (AMD EPYC).", "r²SCAN relaxation of the glass in our DFT code, 6 runs (107 atoms): 164 to 730 s each on 16 vCPUs (AMD EPYC, Intel Xeon).", "levels of the glass in our DFT code, once with HSE06 and twice with dielectric-dependent PBE0, 6 runs (107 atoms): 337 to 569 s each on 16 vCPUs (Intel Xeon).", "melt and quench of the insulator on the channel with PET-MAD, 10 runs (268 atoms): 1,039 to 1,784 s each on 16 vCPUs (AMD EPYC).", "r²SCAN relaxation of the stack in our DFT code, 10 runs (268 atoms): 367 to 1,084 s each on 16 vCPUs (AMD EPYC, Intel Xeon)."]}